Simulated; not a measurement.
{"material": "amorphous BaO on GaN", "family": "amorphous insulators on GaN and silicon carbide", "design": {"channel": "GaN", "host": "Ba", "guest": null, "share": 0.5, "nitrogen": 0}, "what": "one periodic stack of amorphous BaO and GaN(0001), with two interfaces", "formula": "Ba47Ga120H18N120O56", "method": "Quenched from the melt with the learned potential PET-MAD, and partly relaxed in r²SCAN with the channel's inner planes held. The barriers use this stack's line-up, HSE06 edges for the channel, and dielectric-dependent PBE0 edges for the vibrating glass. The channel is two mirrored halves, whose backs are capped with hydrogen and face each other across a gap.", "check_against_measurements": {"summary": "Barriers for holes were compared with 18 photoemission values from three groups, mostly of simple oxides on GaN. A change of insulator within one group's values was 0.63 eV off, against 1.03 eV for predicting no change, but among the metal oxides alone it was hardly better than predicting no change. Barriers for electrons failed the same check (1.6 eV off, no better than no change), and oxynitrides, the interface's own dipole and the other properties are unchecked.", "properties": {"barrier for holes": {"bar": "missed, with an error in a change of 0.63 eV, where 0.5 was allowed and predicting no change gives 1.03", "least_change_taken_as_resolved": "0.65 eV"}}, "failed": {"barrier for electrons": "an error in a change of 1.63 eV, against a bar of 0.50 and 1.60 for predicting no change"}}, "known_limit": "Against 12 measured cases on GaN and SiC, ten of this method's conduction edges were within about 0.8 eV, as often high as low. MgO's was about 3 eV too low, and that of an oxide of Al and Ti 1.5 eV too high. So a change in the barrier for electrons between insulators was no better than predicting none.", "caveats": ["By our own rule, a cell is partly crystallised if its cations' strongest Bragg peak is over half a perfect crystal's. Glassy ones have 0.15 to 0.4 of it, and some lie between.", "The hybrid's gaps of these glasses can miss those of real films by about 2 eV either way. Silica's is 9.9 eV against a measured 8.9 (Afanas'ev and Stesmans, 2000), and MgO's barriers on GaN are 2.3 eV for holes and 0.1 for electrons, against a measured 1.2 and 2.8 (Supardan and colleagues, 2019)."], "quench_ps": 13.8, "partly_crystallised": false, "strongest_bragg_peak_of_the_cations": 0.309, "barriers_ev": {"electrons": 0.44, "holes": 0.102}, "r2scan_gap_at_one_k_point_ev": 1.797, "largest_force_left_ev_angstrom": 0.206, "structure_from_learned_potential": {"lattice_angstrom": [[9.567, 5.524, 0.0], [-9.567, 5.524, 0.0], [0.0, 0.0, 54.624]], "sites_fractional": [["Ga", 0.0151, 0.4971, 0.5159], ["Ga", 0.1694, 0.8368, 0.5074], ["Ga", 0.9991, 0.9983, 0.5149], ["Ga", 0.178, 0.33, 0.5113], ["Ga", 0.3508, 0.6714, 0.5121], ["Ga", 0.3318, 0.1905, 0.5125], ["Ga", 0.4854, 0.5019, 0.5137], ["Ga", 0.6451, 0.8118, 0.511], ["Ga", 0.489, 0.9966, 0.5153], ["Ga", 0.6689, 0.3349, 0.5163], ["Ga", 0.8299, 0.6619, 0.5161], ["Ga", 0.8225, 0.1524, 0.5165], ["N", 0.1771, 0.6713, 0.5028], ["N", 0.3308, 0.0134, 0.5028], ["N", 0.1572, 0.1579, 0.4997], ["N", 0.3263, 0.5008, 0.4991], ["N", 0.4994, 0.8428, 0.4997], ["N", 0.5073, 0.3421, 0.502], ["N", 0.6652, 0.6569, 0.5013], ["N", 0.8232, 0.9853, 0.5036], ["N", 0.6615, 0.1635, 0.5037], ["N", 0.8438, 0.4996, 0.5044], ["N", 0.9973, 0.8293, 0.5027], ["N", 0.9991, 0.3216, 0.5039], ["Ga", 0.1674, 0.6648, 0.4658], ["Ga", 0.3355, 0.0038, 0.4658], ["Ga", 0.1653, 0.165, 0.4649], ["Ga", 0.3331, 0.5, 0.4644], ["Ga", 0.5001, 0.8352, 0.4649], ["Ga", 0.5024, 0.3352, 0.4663], ["Ga", 0.6669, 0.6647, 0.4659], ["Ga", 0.8323, 0.9989, 0.4669], ["Ga", 0.6664, 0.1666, 0.4674], ["Ga", 0.8345, 0.4997, 0.4676], ["Ga", 0.9972, 0.8328, 0.466], ["Ga", 0.9991, 0.3309, 0.4671], ["N", 0.0, 0.5, 0.4544], ["N", 0.1667, 0.8333, 0.4544], ["N", 0.0, 0.0, 0.4544], ["N", 0.1667, 0.3333, 0.4544], ["N", 0.3333, 0.6667, 0.4544], ["N", 0.3333, 0.1667, 0.4544], ["N", 0.5, 0.5, 0.4544], ["N", 0.6667, 0.8333, 0.4544], ["N", 0.5, 0.0, 0.4544], ["N", 0.6667, 0.3333, 0.4544], ["N", 0.8333, 0.6667, 0.4544], ["N", 0.8333, 0.1667, 0.4544], ["Ga", 0.0, 0.5, 0.4186], ["Ga", 0.1667, 0.8333, 0.4186], ["Ga", 0.0, 0.0, 0.4186], ["Ga", 0.1667, 0.3333, 0.4186], ["Ga", 0.3333, 0.6667, 0.4186], ["Ga", 0.3333, 0.1667, 0.4186], ["Ga", 0.5, 0.5, 0.4186], ["Ga", 0.6667, 0.8333, 0.4186], ["Ga", 0.5, 0.0, 0.4186], ["Ga", 0.6667, 0.3333, 0.4186], ["Ga", 0.8333, 0.6667, 0.4186], ["Ga", 0.8333, 0.1667, 0.4186], ["N", 0.1667, 0.6667, 0.4068], ["N", 0.3333, 1.0, 0.4068], ["N", 0.1667, 0.1667, 0.4068], ["N", 0.3333, 0.5, 0.4068], ["N", 0.5, 0.8333, 0.4068], ["N", 0.5, 0.3333, 0.4068], ["N", 0.6667, 0.6667, 0.4068], ["N", 0.8333, 1.0, 0.4068], ["N", 0.6667, 0.1667, 0.4068], ["N", 0.8333, 0.5, 0.4068], ["N", 0.0, 0.8333, 0.4068], ["N", 1.0, 0.3333, 0.4068], ["Ga", 0.1667, 0.6667, 0.371], ["Ga", 0.3333, 1.0, 0.371], ["Ga", 0.1667, 0.1667, 0.371], ["Ga", 0.3333, 0.5, 0.371], ["Ga", 0.5, 0.8333, 0.371], ["Ga", 0.5, 0.3333, 0.371], ["Ga", 0.6667, 0.6667, 0.371], ["Ga", 0.8333, 1.0, 0.371], ["Ga", 0.6667, 0.1667, 0.371], ["Ga", 0.8333, 0.5, 0.371], ["Ga", 0.0, 0.8333, 0.371], ["Ga", 1.0, 0.3333, 0.371], ["N", 0.0, 0.5, 0.3593], ["N", 0.1667, 0.8333, 0.3593], ["N", 0.0, 0.0, 0.3593], ["N", 0.1667, 0.3333, 0.3593], ["N", 0.3333, 0.6667, 0.3593], ["N", 0.3333, 0.1667, 0.3593], ["N", 0.5, 0.5, 0.3593], ["N", 0.6667, 0.8333, 0.3593], ["N", 0.5, 0.0, 0.3593], ["N", 0.6667, 0.3333, 0.3593], ["N", 0.8333, 0.6667, 0.3593], ["N", 0.8333, 0.1667, 0.3593], ["Ga", 0.0, 0.5, 0.3235], ["Ga", 0.1667, 0.8333, 0.3235], ["Ga", 0.0, 0.0, 0.3235], ["Ga", 0.1667, 0.3333, 0.3235], ["Ga", 0.3333, 0.6667, 0.3235], ["Ga", 0.3333, 0.1667, 0.3235], ["Ga", 0.5, 0.5, 0.3235], ["Ga", 0.6667, 0.8333, 0.3235], ["Ga", 0.5, 0.0, 0.3235], ["Ga", 0.6667, 0.3333, 0.3235], ["Ga", 0.8333, 0.6667, 0.3235], ["Ga", 0.8333, 0.1667, 0.3235], ["N", 0.1667, 0.6667, 0.3117], ["N", 0.3333, 1.0, 0.3117], ["N", 0.1667, 0.1667, 0.3117], ["N", 0.3333, 0.5, 0.3117], ["N", 0.5, 0.8333, 0.3117], ["N", 0.5, 0.3333, 0.3117], ["N", 0.6667, 0.6667, 0.3117], ["N", 0.8333, 1.0, 0.3117], ["N", 0.6667, 0.1667, 0.3117], ["N", 0.8333, 0.5, 0.3117], ["N", 0.0, 0.8333, 0.3117], ["N", 1.0, 0.3333, 0.3117], ["H", 0.3333, 1.0, 0.2931], ["H", 0.1667, 0.1667, 0.2931], ["H", 0.3333, 0.5, 0.2931], ["H", 0.5, 0.8333, 0.2931], ["H", 0.6667, 0.6667, 0.2931], ["H", 0.6667, 0.1667, 0.2931], ["H", 0.8333, 0.5, 0.2931], ["H", 0.0, 0.8333, 0.2931], ["H", 1.0, 0.3333, 0.2931], ["Ga", 0.0057, 0.5054, 0.9985], ["Ga", 0.1643, 0.8361, 0.9986], ["Ga", 0.9802, 0.9858, 0.0013], ["Ga", 0.1593, 0.325, 0.9971], ["Ga", 0.3348, 0.6718, 0.9978], ["Ga", 0.3366, 0.1634, 0.9983], ["Ga", 0.4962, 0.5013, 0.9975], ["Ga", 0.6896, 0.8427, 0.0021], ["Ga", 0.5145, 0.0007, 0.9967], ["Ga", 0.6665, 0.3408, 0.997], ["Ga", 0.8324, 0.6671, 0.008], ["Ga", 0.834, 0.1743, 0.0095], ["N", 0.1684, 0.6716, 0.0111], ["N", 0.3412, 0.9971, 0.01], ["N", 0.1596, 0.156, 0.0097], ["N", 0.3263, 0.4967, 0.0097], ["N", 0.5119, 0.8336, 0.0105], ["N", 0.4996, 0.3363, 0.0106], ["N", 0.6641, 0.665, 0.0128], ["N", 0.8359, 0.0109, 0.0158], ["N", 0.6659, 0.1744, 0.0116], ["N", 0.8355, 0.5005, 0.0116], ["N", 0.9993, 0.8334, 0.0137], ["N", 0.0037, 0.3397, 0.0123], ["Ga", 0.1676, 0.668, 0.0467], ["Ga", 0.3346, 0.9997, 0.0462], ["Ga", 0.1667, 0.166, 0.0463], ["Ga", 0.3324, 0.4999, 0.0461], ["Ga", 0.5005, 0.8334, 0.0466], ["Ga", 0.4998, 0.334, 0.0464], ["Ga", 0.6634, 0.6653, 0.0487], ["Ga", 0.8337, 0.9995, 0.0504], ["Ga", 0.6622, 0.1669, 0.048], ["Ga", 0.8335, 0.497, 0.0479], ["Ga", 0.0027, 0.8352, 0.049], ["Ga", 0.0046, 0.3375, 0.0483], ["N", 0.0, 0.5, 0.0593], ["N", 0.1667, 0.8333, 0.0593], ["N", 0.0, 0.0, 0.0593], ["N", 0.1667, 0.3333, 0.0593], ["N", 0.3333, 0.6667, 0.0593], ["N", 0.3333, 0.1667, 0.0593], ["N", 0.5, 0.5, 0.0593], ["N", 0.6667, 0.8333, 0.0593], ["N", 0.5, 0.0, 0.0593], ["N", 0.6667, 0.3333, 0.0593], ["N", 0.8333, 0.6667, 0.0593], ["N", 0.8333, 0.1667, 0.0593], ["Ga", 0.0, 0.5, 0.0951], ["Ga", 0.1667, 0.8333, 0.0951], ["Ga", 0.0, 0.0, 0.0951], ["Ga", 0.1667, 0.3333, 0.0951], ["Ga", 0.3333, 0.6667, 0.0951], ["Ga", 0.3333, 0.1667, 0.0951], ["Ga", 0.5, 0.5, 0.0951], ["Ga", 0.6667, 0.8333, 0.0951], ["Ga", 0.5, 0.0, 0.0951], ["Ga", 0.6667, 0.3333, 0.0951], ["Ga", 0.8333, 0.6667, 0.0951], ["Ga", 0.8333, 0.1667, 0.0951], ["N", 0.1667, 0.6667, 0.1068], ["N", 0.3333, 1.0, 0.1068], ["N", 0.1667, 0.1667, 0.1068], ["N", 0.3333, 0.5, 0.1068], ["N", 0.5, 0.8333, 0.1068], ["N", 0.5, 0.3333, 0.1068], ["N", 0.6667, 0.6667, 0.1068], ["N", 0.8333, 1.0, 0.1068], ["N", 0.6667, 0.1667, 0.1068], ["N", 0.8333, 0.5, 0.1068], ["N", 0.0, 0.8333, 0.1068], ["N", 1.0, 0.3333, 0.1068], ["Ga", 0.1667, 0.6667, 0.1426], ["Ga", 0.3333, 1.0, 0.1426], ["Ga", 0.1667, 0.1667, 0.1426], ["Ga", 0.3333, 0.5, 0.1426], ["Ga", 0.5, 0.8333, 0.1426], ["Ga", 0.5, 0.3333, 0.1426], ["Ga", 0.6667, 0.6667, 0.1426], ["Ga", 0.8333, 1.0, 0.1426], ["Ga", 0.6667, 0.1667, 0.1426], ["Ga", 0.8333, 0.5, 0.1426], ["Ga", 0.0, 0.8333, 0.1426], ["Ga", 1.0, 0.3333, 0.1426], ["N", 0.0, 0.5, 0.1544], ["N", 0.1667, 0.8333, 0.1544], ["N", 0.0, 0.0, 0.1544], ["N", 0.1667, 0.3333, 0.1544], ["N", 0.3333, 0.6667, 0.1544], ["N", 0.3333, 0.1667, 0.1544], ["N", 0.5, 0.5, 0.1544], ["N", 0.6667, 0.8333, 0.1544], ["N", 0.5, 0.0, 0.1544], ["N", 0.6667, 0.3333, 0.1544], ["N", 0.8333, 0.6667, 0.1544], ["N", 0.8333, 0.1667, 0.1544], ["Ga", 0.0, 0.5, 0.1902], ["Ga", 0.1667, 0.8333, 0.1902], ["Ga", 0.0, 0.0, 0.1902], ["Ga", 0.1667, 0.3333, 0.1902], ["Ga", 0.3333, 0.6667, 0.1902], ["Ga", 0.3333, 0.1667, 0.1902], ["Ga", 0.5, 0.5, 0.1902], ["Ga", 0.6667, 0.8333, 0.1902], ["Ga", 0.5, 0.0, 0.1902], ["Ga", 0.6667, 0.3333, 0.1902], ["Ga", 0.8333, 0.6667, 0.1902], ["Ga", 0.8333, 0.1667, 0.1902], ["N", 0.1667, 0.6667, 0.2019], ["N", 0.3333, 1.0, 0.2019], ["N", 0.1667, 0.1667, 0.2019], ["N", 0.3333, 0.5, 0.2019], ["N", 0.5, 0.8333, 0.2019], ["N", 0.5, 0.3333, 0.2019], ["N", 0.6667, 0.6667, 0.2019], ["N", 0.8333, 1.0, 0.2019], ["N", 0.6667, 0.1667, 0.2019], ["N", 0.8333, 0.5, 0.2019], ["N", 0.0, 0.8333, 0.2019], ["N", 1.0, 0.3333, 0.2019], ["H", 0.3333, 1.0, 0.2206], ["H", 0.1667, 0.1667, 0.2206], ["H", 0.3333, 0.5, 0.2206], ["H", 0.5, 0.8333, 0.2206], ["H", 0.6667, 0.6667, 0.2206], ["H", 0.6667, 0.1667, 0.2206], ["H", 0.8333, 0.5, 0.2206], ["H", 0.0, 0.8333, 0.2206], ["H", 1.0, 0.3333, 0.2206], ["O", 0.1542, 0.1378, 0.8448], ["O", 0.0004, 0.4947, 0.9654], ["Ba", 0.3159, 0.7153, 0.8747], ["Ba", 0.322, 0.9403, 0.6331], ["Ba", 0.7295, 0.2734, 0.6326], ["Ba", 0.577, 0.7733, 0.9476], ["O", 0.5166, 0.5383, 0.965], ["Ba", 0.5433, 0.7421, 0.6335], ["O", 0.5813, 0.7908, 0.7169], ["O", 0.0789, 0.5027, 0.5474], ["O", 0.2167, 0.1393, 0.6601], ["O", 0.8067, 0.1242, 0.5498], ["O", 0.0129, 0.0467, 0.7248], ["Ba", 0.389, 0.5645, 0.8139], ["Ba", 0.8768, 0.4379, 0.6931], ["O", 0.1023, 0.2736, 0.7818], ["Ba", 0.64, 0.1768, 0.7664], ["O", 0.1091, 0.2867, 0.9648], ["Ba", 0.0577, 0.6235, 0.7491], ["O", 0.5454, 0.6317, 0.7741], ["O", 0.8341, 0.8868, 0.9758], ["O", 0.8208, 0.8444, 0.6628], ["O", 0.8661, 0.1816, 0.8352], ["O", 0.9312, 0.2827, 0.6631], ["Ba", 0.8281, 0.2436, 0.9489], ["O", 0.0756, 0.6677, 0.6652], ["Ba", 0.3086, 0.7277, 0.6941], ["O", 0.8171, 0.6788, 0.5491], ["O", 0.495, 0.8988, 0.6071], ["O", 0.1241, 0.4733, 0.7235], ["O", 0.7422, 0.5533, 0.9061], ["O", 0.4658, 0.67, 0.9072], ["Ba", 0.981, 0.0753, 0.64], ["O", 0.3519, 0.9386, 0.8508], ["O", 0.8399, 0.652, 0.7212], ["Ba", 0.5188, 0.4307, 0.5748], ["O", 0.1334, 0.9573, 0.7924], ["Ba", 0.6365, 0.6718, 0.8808], ["O", 0.2627, 0.8624, 0.7309], ["O", 0.9402, 0.3411, 0.6039], ["O", 0.7105, 0.4765, 0.6099], ["Ba", 0.4569, 0.8217, 0.7595], ["Ba", 0.3104, 0.4378, 0.7545], ["Ba", 0.1983, 0.3173, 0.6905], ["Ba", 0.704, 0.01, 0.6904], ["O", 0.2466, 0.6305, 0.784], ["Ba", 0.9971, 0.3992, 0.8062], ["Ba", 0.646, 0.4789, 0.7577], ["O", 0.6934, 0.3641, 0.9641], ["O", 0.4167, 0.368, 0.7164], ["Ba", 0.3297, 0.7059, 0.5755], ["O", 0.0278, 0.0247, 0.5478], ["O", 0.3426, 0.1606, 0.9653], ["O", 0.2827, 0.1152, 0.9135], ["Ba", 0.9444, 0.2151, 0.7428], ["O", 0.439, 0.2691, 0.7747], ["O", 0.1533, 0.518, 0.8463], ["O", 0.3401, 0.7076, 0.9651], ["O", 0.1304, 0.7373, 0.6017], ["Ba", 0.9241, 0.5103, 0.8851], ["O", 0.3943, 0.1651, 0.6018], ["Ba", 0.5961, 0.1135, 0.5747], ["O", 0.6388, 0.3703, 0.6684], ["Ba", 0.6, 0.5885, 0.6924], ["Ba", 0.7703, 0.8314, 0.7477], ["Ba", 0.1898, 0.9832, 0.8767], ["O", 0.5283, 0.7399, 0.8448], ["Ba", 0.2286, 0.0584, 0.7513], ["Ba", 0.2134, 0.8005, 0.8116], ["O", 0.4937, 0.6723, 0.5358], ["Ba", 0.3336, 0.9306, 0.9414], ["O", 0.4503, 0.9803, 0.7952], ["Ba", 0.0135, 0.861, 0.6941], ["Ba", 0.4308, 0.3463, 0.6353], ["Ba", 0.4757, 0.1757, 0.6963], ["Ba", 0.1928, 0.506, 0.9364], ["O", 0.9573, 0.3445, 0.9094], ["O", 0.5737, 0.0126, 0.9647], ["O", 0.6532, 0.3345, 0.5495], ["Ba", 0.7925, 0.8746, 0.5679], ["O", 0.4792, 0.9589, 0.6699], ["Ba", 0.5054, 0.354, 0.9353], ["Ba", 0.1262, 0.5052, 0.6355], ["Ba", 0.0437, 0.2757, 0.5686], ["Ba", 0.9066, 0.6359, 0.9453], ["Ba", 0.898, 0.5281, 0.5743], ["Ba", 0.9048, 0.6993, 0.6306], ["O", 0.8398, 0.4262, 0.7743], ["O", 0.4057, 0.5503, 0.6034], ["Ba", 0.1711, 0.9701, 0.5782], ["O", 0.1216, 0.7111, 0.9072], ["O", 0.3649, 0.5443, 0.6649], ["Ba", 0.3481, 0.1519, 0.8151], ["O", 0.9513, 0.9218, 0.6035], ["O", 0.4234, 0.9351, 0.5464], ["O", 0.7551, 0.0225, 0.7713], ["Ba", 0.9694, 0.0524, 0.8067], ["Ba", 0.5999, 0.9908, 0.8316], ["Ba", 0.0508, 0.2706, 0.8661], ["O", 0.1178, 0.8504, 0.9669], ["O", 0.6961, 0.1992, 0.7189], ["O", 0.3169, 0.3288, 0.5361], ["Ba", 0.1113, 0.0755, 0.9464]]}, "structure_after_r2scan": {"lattice_angstrom": [[9.567, 5.524, 0.0], [-9.567, 5.524, 0.0], [0.0, 0.0, 54.624]], "sites_fractional": [["Ga", 0.0149, 0.4977, 0.516], ["Ga", 0.1702, 0.8371, 0.5079], ["Ga", 0.0021, 0.9983, 0.5144], ["Ga", 0.1788, 0.3301, 0.5117], ["Ga", 0.3504, 0.6707, 0.5121], ["Ga", 0.3332, 0.19, 0.5127], ["Ga", 0.4845, 0.4999, 0.5142], ["Ga", 0.6449, 0.8111, 0.5117], ["Ga", 0.4913, 0.9976, 0.5156], ["Ga", 0.6692, 0.3344, 0.5168], ["Ga", 0.8285, 0.6621, 0.5158], ["Ga", 0.8268, 0.1539, 0.5165], ["N", 0.1774, 0.6714, 0.5027], ["N", 0.3322, 0.013, 0.5028], ["N", 0.1599, 0.1598, 0.4995], ["N", 0.3271, 0.5004, 0.4991], ["N", 0.4998, 0.8424, 0.4999], ["N", 0.5085, 0.3414, 0.502], ["N", 0.6633, 0.6564, 0.5011], ["N", 0.8247, 0.9849, 0.5037], ["N", 0.6643, 0.164, 0.5039], ["N", 0.8436, 0.4996, 0.5044], ["N", 0.9979, 0.8283, 0.5023], ["N", 0.0013, 0.3234, 0.5038], ["Ga", 0.1676, 0.6651, 0.466], ["Ga", 0.3357, 0.004, 0.4661], ["Ga", 0.1657, 0.1655, 0.4649], ["Ga", 0.3332, 0.4999, 0.4646], ["Ga", 0.5004, 0.8353, 0.4652], ["Ga", 0.5027, 0.3354, 0.4665], ["Ga", 0.6665, 0.6647, 0.466], ["Ga", 0.832, 0.9984, 0.4672], ["Ga", 0.6665, 0.1667, 0.4677], ["Ga", 0.8344, 0.4996, 0.4679], ["Ga", 0.9974, 0.8326, 0.4661], ["Ga", 0.9995, 0.3311, 0.4672], ["N", 0.0, 0.5, 0.4544], ["N", 0.1667, 0.8333, 0.4544], ["N", 0.0, 0.0, 0.4544], ["N", 0.1667, 0.3333, 0.4544], ["N", 0.3333, 0.6667, 0.4544], ["N", 0.3333, 0.1667, 0.4544], ["N", 0.5, 0.5, 0.4544], ["N", 0.6667, 0.8333, 0.4544], ["N", 0.5, 0.0, 0.4544], ["N", 0.6667, 0.3333, 0.4544], ["N", 0.8333, 0.6667, 0.4544], ["N", 0.8333, 0.1667, 0.4544], ["Ga", 0.0, 0.5, 0.4186], ["Ga", 0.1667, 0.8333, 0.4186], ["Ga", 0.0, 0.0, 0.4186], ["Ga", 0.1667, 0.3333, 0.4186], ["Ga", 0.3333, 0.6667, 0.4186], ["Ga", 0.3333, 0.1667, 0.4186], ["Ga", 0.5, 0.5, 0.4186], ["Ga", 0.6667, 0.8333, 0.4186], ["Ga", 0.5, 0.0, 0.4186], ["Ga", 0.6667, 0.3333, 0.4186], ["Ga", 0.8333, 0.6667, 0.4186], ["Ga", 0.8333, 0.1667, 0.4186], ["N", 0.1667, 0.6667, 0.4068], ["N", 0.3333, 1.0, 0.4068], ["N", 0.1667, 0.1667, 0.4068], ["N", 0.3333, 0.5, 0.4068], ["N", 0.5, 0.8333, 0.4068], ["N", 0.5, 0.3333, 0.4068], ["N", 0.6667, 0.6667, 0.4068], ["N", 0.8333, 1.0, 0.4068], ["N", 0.6667, 0.1667, 0.4068], ["N", 0.8333, 0.5, 0.4068], ["N", 0.0, 0.8333, 0.4068], ["N", 1.0, 0.3333, 0.4068], ["Ga", 0.1667, 0.6667, 0.371], ["Ga", 0.3333, 1.0, 0.371], ["Ga", 0.1667, 0.1667, 0.371], ["Ga", 0.3333, 0.5, 0.371], ["Ga", 0.5, 0.8333, 0.371], ["Ga", 0.5, 0.3333, 0.371], ["Ga", 0.6667, 0.6667, 0.371], ["Ga", 0.8333, 1.0, 0.371], ["Ga", 0.6667, 0.1667, 0.371], ["Ga", 0.8333, 0.5, 0.371], ["Ga", 0.0, 0.8333, 0.371], ["Ga", 1.0, 0.3333, 0.371], ["N", 0.0, 0.5, 0.3593], ["N", 0.1667, 0.8333, 0.3593], ["N", 0.0, 0.0, 0.3593], ["N", 0.1667, 0.3333, 0.3593], ["N", 0.3333, 0.6667, 0.3593], ["N", 0.3333, 0.1667, 0.3593], ["N", 0.5, 0.5, 0.3593], ["N", 0.6667, 0.8333, 0.3593], ["N", 0.5, 0.0, 0.3593], ["N", 0.6667, 0.3333, 0.3593], ["N", 0.8333, 0.6667, 0.3593], ["N", 0.8333, 0.1667, 0.3593], ["Ga", 0.0, 0.5, 0.3235], ["Ga", 0.1667, 0.8333, 0.3235], ["Ga", 0.0, 0.0, 0.3235], ["Ga", 0.1667, 0.3333, 0.3235], ["Ga", 0.3333, 0.6667, 0.3235], ["Ga", 0.3333, 0.1667, 0.3235], ["Ga", 0.5, 0.5, 0.3235], ["Ga", 0.6667, 0.8333, 0.3235], ["Ga", 0.5, 0.0, 0.3235], ["Ga", 0.6667, 0.3333, 0.3235], ["Ga", 0.8333, 0.6667, 0.3235], ["Ga", 0.8333, 0.1667, 0.3235], ["N", 0.1667, 0.6667, 0.3117], ["N", 0.3333, 1.0, 0.3117], ["N", 0.1667, 0.1667, 0.3117], ["N", 0.3333, 0.5, 0.3117], ["N", 0.5, 0.8333, 0.3117], ["N", 0.5, 0.3333, 0.3117], ["N", 0.6667, 0.6667, 0.3117], ["N", 0.8333, 1.0, 0.3117], ["N", 0.6667, 0.1667, 0.3117], ["N", 0.8333, 0.5, 0.3117], ["N", 0.0, 0.8333, 0.3117], ["N", 1.0, 0.3333, 0.3117], ["H", 0.3333, 1.0, 0.2931], ["H", 0.1667, 0.1667, 0.2931], ["H", 0.3333, 0.5, 0.2931], ["H", 0.5, 0.8333, 0.2931], ["H", 0.6667, 0.6667, 0.2931], ["H", 0.6667, 0.1667, 0.2931], ["H", 0.8333, 0.5, 0.2931], ["H", 0.0, 0.8333, 0.2931], ["H", 1.0, 0.3333, 0.2931], ["Ga", 0.0038, 0.5054, 0.9984], ["Ga", 0.1628, 0.8356, 0.9987], ["Ga", 0.9791, 0.985, 0.0009], ["Ga", 0.1582, 0.3248, 0.9969], ["Ga", 0.3338, 0.6712, 0.9974], ["Ga", 0.3352, 0.1626, 0.9983], ["Ga", 0.4963, 0.502, 0.9978], ["Ga", 0.6874, 0.8417, 0.0013], ["Ga", 0.5129, 0.9996, 0.9964], ["Ga", 0.6654, 0.3395, 0.9972], ["Ga", 0.8312, 0.6677, 0.0074], ["Ga", 0.8337, 0.1737, 0.009], ["N", 0.1677, 0.6712, 0.0111], ["N", 0.3402, 0.9965, 0.0101], ["N", 0.1586, 0.1559, 0.0098], ["N", 0.3256, 0.4966, 0.0097], ["N", 0.5107, 0.8331, 0.0103], ["N", 0.4985, 0.3357, 0.0107], ["N", 0.6636, 0.6657, 0.0129], ["N", 0.8344, 0.0096, 0.0154], ["N", 0.6651, 0.1729, 0.0115], ["N", 0.834, 0.5009, 0.0117], ["N", 0.9984, 0.8334, 0.0137], ["N", 0.0028, 0.3396, 0.0122], ["Ga", 0.1676, 0.668, 0.0466], ["Ga", 0.3346, 0.9994, 0.0461], ["Ga", 0.1663, 0.1658, 0.0462], ["Ga", 0.3321, 0.4998, 0.0459], ["Ga", 0.5005, 0.8332, 0.0463], ["Ga", 0.4996, 0.3339, 0.0464], ["Ga", 0.6636, 0.6656, 0.0485], ["Ga", 0.8335, 0.9994, 0.05], ["Ga", 0.6621, 0.1668, 0.0477], ["Ga", 0.8334, 0.4976, 0.0477], ["Ga", 0.0024, 0.8349, 0.0488], ["Ga", 0.0043, 0.3374, 0.0481], ["N", 0.0, 0.5, 0.0593], ["N", 0.1667, 0.8333, 0.0593], ["N", 0.0, 0.0, 0.0593], ["N", 0.1667, 0.3333, 0.0593], ["N", 0.3333, 0.6667, 0.0593], ["N", 0.3333, 0.1667, 0.0593], ["N", 0.5, 0.5, 0.0593], ["N", 0.6667, 0.8333, 0.0593], ["N", 0.5, 0.0, 0.0593], ["N", 0.6667, 0.3333, 0.0593], ["N", 0.8333, 0.6667, 0.0593], ["N", 0.8333, 0.1667, 0.0593], ["Ga", 0.0, 0.5, 0.0951], ["Ga", 0.1667, 0.8333, 0.0951], ["Ga", 0.0, 0.0, 0.0951], ["Ga", 0.1667, 0.3333, 0.0951], ["Ga", 0.3333, 0.6667, 0.0951], ["Ga", 0.3333, 0.1667, 0.0951], ["Ga", 0.5, 0.5, 0.0951], ["Ga", 0.6667, 0.8333, 0.0951], ["Ga", 0.5, 0.0, 0.0951], ["Ga", 0.6667, 0.3333, 0.0951], ["Ga", 0.8333, 0.6667, 0.0951], ["Ga", 0.8333, 0.1667, 0.0951], ["N", 0.1667, 0.6667, 0.1068], ["N", 0.3333, 1.0, 0.1068], ["N", 0.1667, 0.1667, 0.1068], ["N", 0.3333, 0.5, 0.1068], ["N", 0.5, 0.8333, 0.1068], ["N", 0.5, 0.3333, 0.1068], ["N", 0.6667, 0.6667, 0.1068], ["N", 0.8333, 1.0, 0.1068], ["N", 0.6667, 0.1667, 0.1068], ["N", 0.8333, 0.5, 0.1068], ["N", 0.0, 0.8333, 0.1068], ["N", 1.0, 0.3333, 0.1068], ["Ga", 0.1667, 0.6667, 0.1426], ["Ga", 0.3333, 1.0, 0.1426], ["Ga", 0.1667, 0.1667, 0.1426], ["Ga", 0.3333, 0.5, 0.1426], ["Ga", 0.5, 0.8333, 0.1426], ["Ga", 0.5, 0.3333, 0.1426], ["Ga", 0.6667, 0.6667, 0.1426], ["Ga", 0.8333, 1.0, 0.1426], ["Ga", 0.6667, 0.1667, 0.1426], ["Ga", 0.8333, 0.5, 0.1426], ["Ga", 0.0, 0.8333, 0.1426], ["Ga", 1.0, 0.3333, 0.1426], ["N", 0.0, 0.5, 0.1544], ["N", 0.1667, 0.8333, 0.1544], ["N", 0.0, 0.0, 0.1544], ["N", 0.1667, 0.3333, 0.1544], ["N", 0.3333, 0.6667, 0.1544], ["N", 0.3333, 0.1667, 0.1544], ["N", 0.5, 0.5, 0.1544], ["N", 0.6667, 0.8333, 0.1544], ["N", 0.5, 0.0, 0.1544], ["N", 0.6667, 0.3333, 0.1544], ["N", 0.8333, 0.6667, 0.1544], ["N", 0.8333, 0.1667, 0.1544], ["Ga", 0.0, 0.5, 0.1902], ["Ga", 0.1667, 0.8333, 0.1902], ["Ga", 0.0, 0.0, 0.1902], ["Ga", 0.1667, 0.3333, 0.1902], ["Ga", 0.3333, 0.6667, 0.1902], ["Ga", 0.3333, 0.1667, 0.1902], ["Ga", 0.5, 0.5, 0.1902], ["Ga", 0.6667, 0.8333, 0.1902], ["Ga", 0.5, 0.0, 0.1902], ["Ga", 0.6667, 0.3333, 0.1902], ["Ga", 0.8333, 0.6667, 0.1902], ["Ga", 0.8333, 0.1667, 0.1902], ["N", 0.1667, 0.6667, 0.2019], ["N", 0.3333, 1.0, 0.2019], ["N", 0.1667, 0.1667, 0.2019], ["N", 0.3333, 0.5, 0.2019], ["N", 0.5, 0.8333, 0.2019], ["N", 0.5, 0.3333, 0.2019], ["N", 0.6667, 0.6667, 0.2019], ["N", 0.8333, 1.0, 0.2019], ["N", 0.6667, 0.1667, 0.2019], ["N", 0.8333, 0.5, 0.2019], ["N", 0.0, 0.8333, 0.2019], ["N", 1.0, 0.3333, 0.2019], ["H", 0.3333, 1.0, 0.2206], ["H", 0.1667, 0.1667, 0.2206], ["H", 0.3333, 0.5, 0.2206], ["H", 0.5, 0.8333, 0.2206], ["H", 0.6667, 0.6667, 0.2206], ["H", 0.6667, 0.1667, 0.2206], ["H", 0.8333, 0.5, 0.2206], ["H", 0.0, 0.8333, 0.2206], ["H", 1.0, 0.3333, 0.2206], ["O", 0.244, 0.2564, 0.8465], ["O", 0.9931, 0.4938, 0.9656], ["Ba", 0.3006, 0.7298, 0.876], ["Ba", 0.3492, 0.9387, 0.6314], ["Ba", 0.6994, 0.3232, 0.6312], ["Ba", 0.5703, 0.7627, 0.9453], ["O", 0.5211, 0.5411, 0.9655], ["Ba", 0.5362, 0.7006, 0.6309], ["O", 0.5507, 0.795, 0.7178], ["O", 0.0808, 0.5085, 0.5474], ["O", 0.1509, 0.1457, 0.6595], ["O", 0.8193, 0.1277, 0.5496], ["O", 0.9792, 0.041, 0.7252], ["Ba", 0.3504, 0.5433, 0.814], ["Ba", 0.8627, 0.4484, 0.6929], ["O", 0.0837, 0.2878, 0.781], ["Ba", 0.6225, 0.1727, 0.767], ["O", 0.1045, 0.2839, 0.965], ["Ba", 0.0265, 0.627, 0.75], ["O", 0.5088, 0.6209, 0.7747], ["O", 0.8325, 0.8826, 0.9754], ["O", 0.7856, 0.8482, 0.6607], ["O", 0.8617, 0.1786, 0.8355], ["O", 0.9245, 0.3027, 0.664], ["Ba", 0.8252, 0.2409, 0.9491], ["O", 0.0553, 0.673, 0.6644], ["Ba", 0.2841, 0.7377, 0.6951], ["O", 0.8082, 0.678, 0.5484], ["O", 0.5087, 0.8779, 0.6067], ["O", 0.0943, 0.4838, 0.7229], ["O", 0.7159, 0.5564, 0.9049], ["O", 0.4236, 0.6459, 0.9078], ["Ba", 0.9284, 0.0904, 0.6382], ["O", 0.3557, 0.9589, 0.8524], ["O", 0.8122, 0.6592, 0.721], ["Ba", 0.5278, 0.4463, 0.5753], ["O", 0.1285, 0.973, 0.7966], ["Ba", 0.5271, 0.5615, 0.8785], ["O", 0.2418, 0.8603, 0.734], ["O", 0.9169, 0.34, 0.6023], ["O", 0.7253, 0.5391, 0.6093], ["Ba", 0.4232, 0.8171, 0.7613], ["Ba", 0.283, 0.4503, 0.7525], ["Ba", 0.1641, 0.3267, 0.6907], ["Ba", 0.6772, 0.011, 0.6905], ["O", 0.21, 0.6281, 0.7854], ["Ba", 0.9699, 0.4062, 0.8068], ["Ba", 0.6182, 0.4758, 0.7563], ["O", 0.6897, 0.359, 0.9643], ["O", 0.3911, 0.3785, 0.7163], ["Ba", 0.3281, 0.705, 0.5748], ["O", 0.0416, 0.0222, 0.5468], ["O", 0.3388, 0.1562, 0.9654], ["O", 0.2856, 0.1395, 0.9126], ["Ba", 0.9225, 0.2186, 0.7425], ["O", 0.4257, 0.2484, 0.7702], ["O", 0.1034, 0.5389, 0.849], ["O", 0.3386, 0.7048, 0.9648], ["O", 0.1384, 0.7587, 0.5993], ["Ba", 0.9093, 0.5179, 0.8855], ["O", 0.4428, 0.181, 0.6071], ["Ba", 0.6167, 0.1179, 0.5758], ["O", 0.5935, 0.3752, 0.6685], ["Ba", 0.5729, 0.5892, 0.6922], ["Ba", 0.7392, 0.8285, 0.7481], ["Ba", 0.2164, 0.0515, 0.8728], ["O", 0.4883, 0.7166, 0.8463], ["Ba", 0.1974, 0.0497, 0.7523], ["Ba", 0.2017, 0.8051, 0.8148], ["O", 0.4927, 0.6716, 0.5361], ["Ba", 0.3265, 0.9221, 0.9414], ["O", 0.442, 0.9789, 0.7972], ["Ba", 0.9785, 0.8752, 0.6926], ["Ba", 0.3671, 0.3224, 0.6374], ["Ba", 0.4598, 0.1864, 0.6993], ["Ba", 0.1798, 0.508, 0.9354], ["O", 0.9387, 0.3389, 0.9086], ["O", 0.5678, 0.0077, 0.9644], ["O", 0.6544, 0.334, 0.55], ["Ba", 0.8075, 0.8882, 0.5678], ["O", 0.4529, 0.9765, 0.6734], ["Ba", 0.504, 0.3532, 0.9364], ["Ba", 0.1062, 0.5074, 0.6361], ["Ba", 0.0527, 0.2905, 0.5713], ["Ba", 0.9019, 0.6382, 0.9451], ["Ba", 0.9039, 0.5437, 0.5744], ["Ba", 0.928, 0.7482, 0.6304], ["O", 0.8088, 0.4281, 0.7757], ["O", 0.3571, 0.5048, 0.6014], ["Ba", 0.1917, 0.9968, 0.5791], ["O", 0.1061, 0.6956, 0.9115], ["O", 0.3378, 0.5456, 0.663], ["Ba", 0.3611, 0.1673, 0.813], ["O", 0.9769, 0.9688, 0.6019], ["O", 0.431, 0.9424, 0.547], ["O", 0.7531, 0.0294, 0.7731], ["Ba", 0.9566, 0.0693, 0.8043], ["Ba", 0.5918, 0.978, 0.8326], ["Ba", 0.046, 0.2957, 0.8665], ["O", 0.1159, 0.8482, 0.967], ["O", 0.6845, 0.2096, 0.7192], ["O", 0.3225, 0.3308, 0.5361], ["Ba", 0.1123, 0.0786, 0.9461]]}, "definitions": "The barrier for holes is the channel's valence edge less the insulator's, and that for electrons is the insulator's conduction edge less the channel's. By our own rule, the glass's valence edge passes over one filled level for every 20 anions, which in oxides usually puts it 0.2 to 0.7 eV under the highest, and with nitrogen can put it further. Its conduction edge passes over up to as many empty levels that are spread over fewer than ten atoms.", "run_times": ["r²SCAN and HSE06 on the channel's crystal (4 atoms): 11 s on 16 vCPUs (Intel Xeon).", "melt, quench and vibrations of the glass with PET-MAD, 6 runs (88 atoms): 935 to 1,506 s each on 4 vCPUs (AMD EPYC).", "r²SCAN relaxation of the glass in the DFT code, 6 runs (88 atoms): 201 to 2,735 s each on 16 vCPUs (AMD EPYC, Intel Xeon).", "levels of the glass in the DFT code, once with HSE06 and twice with dielectric-dependent PBE0, 6 runs (88 atoms): 299 to 526 s each on 16 vCPUs (AMD EPYC, Intel Xeon).", "melt and quench of the insulator on the channel with PET-MAD, 10 runs (271 atoms): 579 to 2,046 s each on 16 vCPUs (AMD EPYC, Intel Xeon).", "r²SCAN relaxation of the stack in the DFT code, 10 runs (361 atoms): 545 to 1,443 s each on 16 vCPUs (AMD EPYC, Intel Xeon)."]}